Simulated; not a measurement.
{"formula": "MgHfRuRh", "space_group": "F-43m", "property": "Bader charges", "method": {"name": "r²SCAN, with Bader's analysis of the density", "program": "our DFT code", "known_error": "In our tests on over 100 crystals, our DFT code's and VASP's mean charges of an element differed by 0.01 e in the median, and by about 0.3 e at most, in perchlorates, where our DFT code's match a calculation with all the electrons."}, "notes": ["A Bader charge is not an oxidation state: in a salt it's usually smaller, and in an alloy it also counts how the atoms share the space.", "Our own script averages the atoms' charges, and gives any maximum of the density on a bond between two like atoms of a non-metal or metalloid to those atoms.", "Electrons between the atoms, as in an electride, count as an atom's unless the density has a maximum there.", "The values leave out spin–orbit coupling."], "values": {"mean_charges_e": {"Mg": 1.59, "Hf": 1.57, "Ru": -1.53, "Rh": -1.62}, "mean_basin_volumes_Å3": {"Mg": 5.1, "Hf": 13.1, "Ru": 22.6, "Rh": 22.5}}, "structure": {"cell": {"a": 6.324}, "sites": [["Mg", "4a", 0, 0, 0], ["Hf", "4b", 0.5, 0.5, 0.5], ["Ru", "4c", 0.25, 0.25, 0.25], ["Rh", "4d", 0.75, 0.75, 0.75]], "relaxed_in": "r²SCAN", "starting_structure": "a calculated one from the Alexandria database"}, "ground_state": {"method": "r²SCAN", "program": "our DFT code", "energy_above_hull_meV_per_atom": 56, "magnetic_order": "none"}, "run_times": {"this_property": ["Our DFT code, r²SCAN single point with Bader charges (4 atoms, 15×15×15 k-mesh): 15 s on 4 vCPUs (AMD EPYC)."]}}